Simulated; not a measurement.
{"formula": "SrCa2MnCl8", "space_group": "P2/m", "property": "magnetic ordering temperature, exchange couplings and magnons", "method": {"name": "r²SCAN+U+rVV10 (U = 1.7 eV on Mn) fit to collinear orders' energies, with a classical Monte Carlo", "program": "The DFT code and UppASD 6.0.2", "known_error": "On oxides and fluorides with a U it was mostly too low, and came within a quarter of the measured ordering temperature for 7 of 9 in our first test but only 1 of 11 in a second, where it gave 0.1 to 2 times the measured one, and it was far too high for a ferromagnetic iodide."}, "notes": ["These values belong to the calculated collinear order, which may well not be the real one, and another order would have others.", "The couplings are from the energies of collinear orders, with the relaxed crystal held. 14 runs were made, in cells of up to 24 atoms. The k-meshes have 16 to 27 points.", "The model leaves out anisotropy, which can hold a collinear order against a small gain.", "The Curie–Weiss temperature is much rougher than an ordering temperature, and can have the wrong sign where couplings compete.", "A coupling's neighbours are the number of such pairs that an atom of its first site has, on average.", "With the same couplings, quantum spins S would have mean-field and Curie–Weiss temperatures (S + 1)/S times as large as these classical ones.", "With a U the couplings and magnons may still be too strong. Classical spins order too low, which can hide that in the temperature.", "The remaining notes are on the crystal's structure and ground state.", "In our tests on five chlorides and bromides, the gap in r²SCAN with a U was up to 1.5 eV too narrow.", "r²SCAN+U+rVV10 can choose the wrong magnetic order, or give one to a crystal that really has none."], "caution": "Some of these results are doubtful; see the notes after them.", "structure": {"cell": {"a": 6.139, "b": 8.23, "c": 6.409, "beta": 90.35}, "sites": [["Sr", "1a", 0, 0, 0], ["Ca", "2l", 0.5, 0.2607, 0.5], ["Mn", "1b", 0, 0.5, 0], ["Cl", "2m", 0.2676, 0, 0.6405], ["Cl", "2n", 0.2499, 0.5, 0.6726], ["Cl", "4o", 0.236, 0.2769, 0.156]], "relaxed_in": "r²SCAN+U+rVV10 (U = 1.7 eV on Mn)", "starting_structure": "a calculated one from the Alexandria database"}, "values": {"curie_temperature_K": null, "mean_field_temperature_K": null, "curie_weiss_temperature_K": -1.1, "model_keeps_the_order": false, "magnon_bandwidth_meV": null, "mean_spins_with_what_they_induce_μB": {"Mn": 5.0}, "chief_couplings": [{"pair": "Mn–Mn", "distance_Å": 6.14, "neighbours": 2, "J_meV": -0.02}, {"pair": "Mn–Mn", "distance_Å": 6.41, "neighbours": 2, "J_meV": 0.01}, {"pair": "Mn–Mn", "distance_Å": 8.23, "neighbours": 2, "J_meV": -0.03}, {"pair": "Mn–Mn", "distance_Å": 8.85, "neighbours": 2, "J_meV": -0.09}]}, "ground_state": {"method": "r²SCAN+U+rVV10", "program": "dft", "energy_above_hull_meV_per_atom": 39, "magnetic_order": "ferromagnetic", "kind_of_order_is_decided_in_this_method": false}, "notes_on_the_results": {"notes": ["They are fitted to E = −Σ J e·e over pairs of unit vectors, so a positive J favours parallel spins. There are 4 couplings, out to 8.8 Å, which take in those of longer bonds. The fit misses the energies by 0.00 meV per spin, where those energies span 0.29 meV per spin. One of the orders lies 0.28 meV per spin below the calculated order.", "All of one atom's couplings add up to: Mn −0.28 meV.", "Cooled in UppASD, the model ends in another collinear order, 0.29 meV per spin below this order. In that state the Mn–Mn pairs at 8.23 Å that are parallel in this order have a mean cosine of −1.00, and the Mn–Mn pairs at 8.85 Å that are parallel in this order have a mean cosine of −1.00.", "In a classical Monte Carlo (UppASD) the cooled state orders at 0.74 K, against 1.1 K in mean field. Since that state isn't the collinear order that was calculated, neither of its temperatures is given as a value. The order's stiffness depends on distant couplings, which stand in for all longer ones, so the Monte Carlo's figure is rough.", "The remaining notes are on the crystal's structure and ground state.", "The magnetic order is undecided, since the lowest states are too close to rank with confidence.", "The gap depends on the order: in r²SCAN+U+rVV10 and on the same k-points, another state, with opposed spins and no net moment, has a gap that is 0.13 eV wider."]}, "run_times": {"this_property": ["r²SCAN+U+rVV10 single point, 14 runs (24 atoms, spin-polarised): from 8 s to 29 s (both of those: 16 k-points) on 16 vCPUs (Intel Xeon), summing to 3.8 min.", "UppASD, classical Heisenberg Monte Carlo temperature scan with the model's ground state (1 spin and 4 couplings per cell, supercells of some thousands of spins): 20 s on 16 vCPUs (Intel Xeon).", "Together these used 66 vCPU-minutes."]}}